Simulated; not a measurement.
{"formula": "LiBiI4", "space_group": "P2/m", "property": "one free layer's structure and bands, and the energy to peel it off the crystal", "method": {"name": "r²SCAN+rVV10, with HSE06 for the gap that is marked so", "program": "dft", "known_error": "In our tests its exfoliation energies lay within the wide scatter of measurements for three crystals and 35% under the one measurement for a fourth, the gaps of 11 monolayers were on average a fifth narrower than tunnelling spectra give on a substrate (which itself narrows them), and the ionisation energies of three dichalcogenides were within 0.15 eV of the usual values on a substrate, so that with the narrow gaps their affinities came out 0.4 to 0.6 eV too large, while wide-gap BN's ionisation energy was 1.5 eV too small. Those tests were all without HSE06."}, "notes": ["X lies along the layer's a, and Y along its b.", "The layer's other figures leave out spin–orbit coupling.", "The shortest contact between the crystal's layers is I–I.", "The layer was relaxed with about 14 Å of vacuum between its images, keeping its symmetry, and wasn't tested for distortions or unstable vibrations. Its cell is converged to about 0.3% by its stress, with any steps made between relaxations in fixed cells.", "The space group and the ground state are the bulk crystal's, as are the sizes of the errors in the later notes, though their warnings about the method hold for the layer too.", "The remaining notes are on the crystal's structure and ground state.", "Without spin–orbit coupling, the gap in r²SCAN+rVV10 of a compound of Pb, Bi or Po can be far wider than the real one, as it is in PbTe and Bi₂Te₃.", "With spin–orbit coupling a gap in r²SCAN+rVV10 is usually too narrow, so it needn't be nearer the real one than the gap without."], "caution": "Some of these results are doubtful; see the notes after them.", "structure": {"free_layer": {"layer_group_in_its_standard_setting": "p2/m11", "cell": {"a": 4.311, "b": 7.475, "gamma": 90.0}, "columns": ["element", "x", "y", "height_Å"], "atoms": [["Li", 0.0, 0.0, 0.0], ["Bi", 0.5, 0.5, 0.0], ["I", 0.0, 0.3304, -1.842], ["I", 0.5, 0.8408, -1.684], ["I", 0.5, 0.1592, 1.684], ["I", 0.0, 0.6696, 1.842]], "relaxed_in": "r²SCAN+rVV10"}, "bulk_crystal": {"cell": {"a": 7.456, "b": 4.317, "c": 7.37, "beta": 108.92}, "sites": [["Li", "1a", 0, 0, 0], ["Bi", "1e", 0.5, 0.5, 0], ["I", "2m", 0.2461, 0, 0.7364], ["I", "2n", 0.2361, 0.5, 0.242]], "relaxed_in": "r²SCAN+rVV10", "starting_structure": "a calculated one from the Alexandria database"}}, "values": {"exfoliation_energy_meV_per_Å2": 11.8, "exfoliation_energy_meV_per_atom": 63, "exfoliation_energy_from_a_better_stacking_meV_per_Å2": 12.9, "layer_band_gap_eV": 2.4, "layer_gap_is_direct": null, "layer_least_direct_gap_eV": 2.41, "layer_least_direct_gap_at": "Γ", "layer_band_gap_hse06_eV": 2.84, "layer_band_gap_with_spin_orbit_eV": 1.5, "layer_ionisation_energy_eV": 6.59, "layer_electron_affinity_eV": 4.19, "layer_magnetic_order": "none", "layer_thickness_between_outermost_nuclei_Å": 3.68, "layer_strain_when_freed_percent": {"least": -0.1, "greatest": 0.3}, "layer_spacing_in_the_crystal_Å": 6.97, "shortest_contact_between_layers_Å": 4.16}, "ground_state": {"method": "r²SCAN+rVV10", "program": "dft", "energy_above_hull_meV_per_atom": 18, "magnetic_order": "none"}, "notes_on_the_results": {"notes": ["By an estimate from runs of rigid layers, the crystal would gain 1.1 meV/Å² by sliding its layers to another stacking.", "The layer's gap comes out indirect, with its valence top at a point 0.3 of the way from Γ to Y and its conduction bottom at Γ, but by under 0.1 eV, too little for the method to settle.", "In HSE06, by the DFT code, at the same positions and without spin–orbit coupling, the layer's gap is 2.84 eV, direct or nearly so. The crystal's gap in HSE06 is 2.43 eV.", "In the DFT code's r²SCAN+rVV10, the layer's gap is 1.50 eV with spin–orbit coupling and 2.40 eV without.", "The remaining notes are on the crystal's structure and ground state.", "The crystal lies 18 meV per atom above another structure of this formula, one from our own calculations in space group P2/c."]}, "run_times": {"this_property": ["r²SCAN+rVV10 single point, 11 runs (6 atoms): from 9 s to 14 s (both of those: 72 k-points) on 4 vCPUs, summing to 2.1 min.", "r²SCAN+rVV10 relaxation in a fixed cell, 4 runs (6 atoms, 18 k-points, cell with vacuum, 4 steps): 13 to 36 s each on 4 vCPUs (AMD EPYC), summing to 81 s.", "r²SCAN+rVV10 single point with band energies, 3 runs (6 atoms, cell with vacuum): from 9 s (16 k-points, bands at 44 k-points) to 12 s (18 k-points, bands at 44 k-points) on 16 vCPUs (AMD EPYC), summing to 32 s.", "r²SCAN+rVV10 single point with band energies, 4 runs (6 atoms, cell with vacuum): from 20 s (16 k-points, bands at 40 k-points) to 26 s (18 k-points, bands at 20 k-points) on 4 vCPUs (Intel Xeon), summing to 95 s.", "HSE06 single point with band energies (6 atoms, 18 k-points, bands at 7 k-points): 13 s on 32 vCPUs (AMD EPYC).", "HSE06 single point with band energies (6 atoms, 48 k-points, bands at 8 k-points): 14 s on 16 vCPUs (AMD EPYC).", "r²SCAN+rVV10+SOC single point with band energies, 2 runs (6 atoms, 15 k-points, cell with vacuum): 10 s (bands at 14 k-points) and 10 s (with a search for the band edges over many further k-points) on 16 vCPUs (AMD EPYC).", "Together these used 45 vCPU-minutes."]}}